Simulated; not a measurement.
{"formula": "K2Cr2SnS6", "space_group": "C2/m", "property": "effective masses", "method": {"name": "r²SCAN without spin–orbit coupling or phonons, as the bare bands' conductivity masses, averaged over each edge's carriers at 300 K", "program": "The DFT code and BoltzTraP2 26.3.1", "known_error": "We have no test on magnets, whose masses depend strongly on the functional."}, "notes": ["A carrier's mass is the harmonic mean over directions.", "The distance to the next band is the least at one k-point, among the states within 0.1 eV of the edge.", "Spin–orbit coupling on its heavy atoms can change the masses markedly.", "The moments are held in their order, which a real crystal may have lost at 300 K. Another order, even of nearly the same energy, can halve or double a heavy mass.", "Values are capped at 50 mₑ. A heavier mass is only rough, and the interpolation's noise can make it far too light.", "The remaining notes are on the crystal's structure and ground state.", "r²SCAN can choose the wrong magnetic order, or give one to a crystal that really has none."], "caution": "The crystal's structure or ground state is in some doubt; see the notes after the results.", "values": {"electron_mass_mₑ": 2.0, "electron_masses_by_direction_mₑ": {"at 2° from a": 1.2, "along b": 1.9, "at 2° from the normal to the ab plane": 11}, "electron_density_of_states_mass_mₑ": 3.5, "effective_density_of_conduction_states_at_300_K_per_cm3": 1.6e+20, "distance_to_the_next_conduction_band_of_its_spin_eV": 0.0, "hole_mass_mₑ": 2.8, "hole_masses_by_direction_mₑ": {"along b": 1.6, "along a": 2.2, "normal to the ab plane": "over 50"}, "hole_density_of_states_mass_mₑ": 5.9, "effective_density_of_valence_states_at_300_K_per_cm3": 3.6e+20, "distance_to_the_next_valence_band_of_its_spin_eV": 0.0}, "structure": {"cell": {"a": 6.255, "b": 10.884, "c": 7.7, "beta": 105.17}, "sites": [["K", "4g", 0, 0.1641, 0], ["Cr", "4h", 0, 0.3329, 0.5], ["Sn", "2c", 0, 0, 0.5], ["S", "4i", 0.289, 0, 0.3185], ["S", "8j", 0.2321, 0.1742, 0.6794]], "relaxed_in": "r²SCAN", "starting_structure": "a calculated one from the Alexandria database"}, "ground_state": {"method": "r²SCAN", "program": "dft", "energy_above_hull_meV_per_atom": 0, "magnetic_order": "antiferromagnetic"}, "notes_on_the_results": {"notes": ["Holes: 1.63 mₑ along b, 2.23 along a and 110 normal to the ab plane, with a harmonic mean of 2.80. Their density-of-states mass, with all bands and valleys, is 5.88 mₑ. At the edge's own wavevector, the next band of its spin lies 0.01 eV lower. Among the states within 0.1 eV of the edge, that vertical distance falls to zero.", "The magnetic cell is twice as large as the crystal's primitive cell. That folds the bands, so the next band can be the same one, brought from another wavevector.", "The remaining notes are on the crystal's structure and ground state.", "Without a U, the gap in r²SCAN of a compound with moments on an open d shell can be several times too narrow."]}, "run_times": {"this_property": ["r²SCAN single point with band energies, 7 runs (22 atoms, 80 k-points, spin-polarised): from 26 s (bands at 95 k-points) to 2.4 min (bands at 320 k-points) on 16 vCPUs, summing to 8.6 min.", "BoltzTraP2, band interpolation and Boltzmann transport (22 atoms, 22 bands, 623 irreducible k-points): 24 s on 4 vCPUs (AMD EPYC).", "Together these used 2.3 vCPU-hours."]}}